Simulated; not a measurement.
{"formula": "Mn3Nb(PO4)6", "space_group": "R3", "property": "orbital make-up of the electronic states", "method": {"name": "r²SCAN+U (U = 1.7 eV on Mn), with Löwdin's projections of the states", "program": "our DFT code", "known_error": "In our tests on eleven compounds of Cr to Ni, VASP's U, which acts on other orbitals than our DFT code's, gave the d states 1 to 9 points more of the valence edge, in one made the lowest empty state another band's, and moved the d states' centre up by up to 0.4 eV and the anion's p down by up to 0.6 in the five where those were compared, while another choice of orbitals often changes a share by 10 to 60% of itself."}, "notes": ["Our DFT code projects the states on free atoms' orbitals, made orthogonal by Löwdin's method, and our own script averages over energy, so counts and shares are approximate.", "A shell's centre is the mean energy of the middle 80% of its filled states, over all its element's atoms, and its marks are the means around their 10% and 90% points. Its count includes its share of the bonds, so a formally empty shell has one too.", "What a shell has below the lowest energy that is counted, as in the 2s bands of N, O and F, is left out, so its count can be short.", "Energies are from the Fermi level, and states are counted down to −12 eV. A shell may have gaps between its marks, so its centre is a mean and needn't be a level. Weight in a distant band can pull a mark far out, and the centre too.", "The U lowers the filled states of the shell that it acts on and raises the empty ones, so these figures depend on its size.", "Densities of states are of both spins, and are converged to about 5%, except beside narrow peaks and in dips. Those at the Fermi level are averaged over about 0.1 eV, so beside a steep edge they take in its tail.", "The rest of the states lies in shells that aren't named, such as most elements' outer s, or in no orbital, as between the atoms. Most metals' empty p shells aren't projected on, so their neighbours' counts and shares take in part of that weight.", "The remaining notes are on the crystal's structure and ground state.", "r²SCAN+U can choose the wrong magnetic order, or give one to a crystal that really has none."], "caution": "The crystal's structure or ground state is in some doubt; see the notes after the results.", "values": {"filled_shells": {"Mn 3d": {"electrons_per_atom": 4.7, "centre_eV": -4.2, "lower_mark_eV": -6.6, "upper_mark_eV": -1.2}, "Nb 4d": {"electrons_per_atom": 2.5, "centre_eV": -4.68, "lower_mark_eV": -8.3, "upper_mark_eV": -1.6}, "P 3p": {"electrons_per_atom": 1.0, "centre_eV": -5.14, "lower_mark_eV": -6.7, "upper_mark_eV": -2.1}, "O 2p": {"electrons_per_atom": 4.9, "centre_eV": -2.92, "lower_mark_eV": -6.7, "upper_mark_eV": -0.5}}, "states_at_the_fermi_level_per_eV_per_atom": 0.36, "mean_states_per_eV_per_atom_in_ranges_from_the_fermi_level": {"−1.5 to 0 eV": 0.74, "−0.3 to 0 eV": 0.68, "0 to 0.3 eV": 0.098, "0 to 1.5 eV": 0.02}, "shares_at_the_fermi_level_percent": {"O 2p": 96, "Mn 3d": 2, "the rest": 1}, "states_at_the_fermi_level_per_eV_per_atom_of_its_element": {"Mn 3d": 0.083, "Nb 4d": 0.01, "P 3p": 0.004, "O 2p": 0.49}}, "structure": {"cell": {"a": 8.211, "c": 21.699}, "sites": [["Mn", "3a", 0, 0, 0], ["Mn", "3a", 0, 0, 0.2115], ["Mn", "3a", 0, 0, 0.5069], ["Nb", "3a", 0, 0, 0.7205], ["P", "9b", 0.0046, 0.2909, 0.606], ["P", "9b", 0.0137, 0.7289, 0.1104], ["O", "9b", 0.018, 0.821, 0.0489], ["O", "9b", 0.0247, 0.1905, 0.9461], ["O", "9b", 0.0784, 0.2177, 0.2606], ["O", "9b", 0.0825, 0.218, 0.5551], ["O", "9b", 0.1432, 0.4722, 0.3334], ["O", "9b", 0.1497, 0.6887, 0.4374], ["O", "9b", 0.1946, 0.7383, 0.829], ["O", "9b", 0.2107, 0.763, 0.1231]], "relaxed_in": "r²SCAN+U (U = 1.7 eV on Mn)", "starting_structure": "a calculated one from the Alexandria database"}, "ground_state": {"method": "r²SCAN+U", "program": "our DFT code", "energy_above_hull_meV_per_atom": 44, "magnetic_order": "ferrimagnetic", "kind_of_order_is_decided_in_this_method": false}, "notes_on_the_results": {"notes": ["Within 1.5 eV of the Fermi level the density of states, per eV and atom and averaged over about 0.1 eV, is highest (0.97) at −0.65 eV. It stays above half of that from −1.18 to −0.08 eV. Within 1.5 eV of the Fermi level it is lowest (0.000) at +1.00 eV.", "The remaining notes are on the crystal's structure and ground state.", "The magnetic order is undecided, since the lowest states are too close to rank with confidence.", "The electrons with a U may settle in several states, and this is the lowest that a search found in this cell.", "The ground state's Fermi level lies less than 0.1 eV below a gap of about 1.8 eV, with 1 hole between them for every 34 atoms. A functional without exact exchange, or a high symmetry, can spread out a carrier that the real crystal traps.", "The crystal comes out as a metal with its U, which suits insulators: a U favours moments, and an order of charges or orbitals that would open a gap can be missed."]}, "run_times": {"this_property": ["Our DFT code, r²SCAN+U single point with density of states (34 atoms, 6×6×6 k-mesh, 10×10×10 k-mesh for the density of states, spin-polarised): 10 min on 16 vCPUs (AMD EPYC)."]}}